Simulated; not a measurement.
{"formula": "Ba2Sr3CaMg2Si4O16", "space_group": "Pm", "property": "dielectric response", "method": {"name": "r²SCAN perturbation theory, at 0 K", "program": "dft", "known_error": "In our tests against measurements, in r²SCAN, electronic permittivities of main-group and closed-shell compounds were typically 4% too high (65 crystals)."}, "notes": ["But for a few atoms, the crystal's cell is nearly 2 copies of a smaller one. The smaller cell's bands and phonon branches are folded into this one's zone, so a gap may be direct, or a state or mode lie at Γ, only by that folding.", "The indices and the reflectance, at normal incidence, hold well below the gap and above the vibrations, and the polarisability is by Clausius and Mossotti's relation. A single permittivity is a mean over directions, and the single index and the reflectance follow from the mean electronic permittivity. The principal indices are listed lowest first, and the birefringence is their spread.", "Tensors have x along a and y in the plane of a and b, and a Born tensor is that of the atom at its site's listed position, with a row for each direction of the field. An element's sites are numbered in the structure's order.", "The listed frequencies are harmonic, at Γ and transverse, with each degenerate set given once, and a negative one is imaginary. Stability away from Γ wasn't calculated.", "The remaining notes are on the crystal's structure and ground state.", "The gap in r²SCAN is typically 20 to 30% too narrow, by our tests."], "caution": "Some of these results are doubtful; see the notes after them.", "values": {"static_permittivity": null, "electronic_permittivity": 3.15, "ionic_permittivity": null, "refractive_index": 1.78, "principal_refractive_indices": [1.761, 1.761, 1.802], "birefringence": 0.041, "reflectance_below_the_gap": 0.078, "electronic_polarisability_Å3_per_formula_unit": 36.1, "static_permittivity_tensor": null, "electronic_permittivity_tensor": [[3.25, 0, 0], [0, 3.1, 0], [0, 0, 3.1]], "born_charges_e": [{"site": "Ba1", "mean": 2.7, "tensor": [[2.81, 0, 0], [0, 2.65, 0], [0, 0, 2.64]]}, {"site": "Ba2", "mean": 2.71, "tensor": [[2.81, 0, 0], [0, 2.65, 0], [0, 0, 2.66]]}, {"site": "Sr1", "mean": 2.54, "tensor": [[2.76, 0, -0.01], [0, 2.42, 0], [-0.01, 0, 2.43]]}, {"site": "Sr2", "mean": 2.55, "tensor": [[2.8, 0, 0], [0, 2.43, 0], [0, 0, 2.41]]}, {"site": "Sr3", "mean": 2.54, "tensor": [[2.77, 0, 0.01], [0, 2.43, 0], [0.01, 0, 2.43]]}, {"site": "Ca", "mean": 2.55, "tensor": [[2.76, 0, 0], [0, 2.44, 0], [0, 0, 2.46]]}, {"site": "Mg1", "mean": 2.23, "tensor": [[2.31, 0, 0.01], [0, 2.19, 0], [0, 0, 2.2]]}, {"site": "Mg2", "mean": 2.24, "tensor": [[2.3, 0, -0.01], [0, 2.22, 0], [-0.01, 0, 2.21]]}, {"site": "Si1", "mean": 2.89, "tensor": [[3.08, 0, 0], [0, 2.79, 0], [0, 0, 2.8]]}, {"site": "Si2", "mean": 2.88, "tensor": [[3.07, 0, 0.01], [0, 2.78, 0], [0, 0, 2.78]]}, {"site": "Si3", "mean": 2.89, "tensor": [[3.05, 0, 0], [0, 2.82, 0], [0, 0, 2.82]]}, {"site": "Si4", "mean": 2.88, "tensor": [[3.07, 0, -0.01], [0, 2.78, 0], [0, 0, 2.79]]}, {"site": "O1", "mean": -1.94, "tensor": [[-2.7, 0, 0], [0, -1.56, 0], [0, 0, -1.56]]}, {"site": "O2", "mean": -1.93, "tensor": [[-2.67, 0, 0], [0, -1.56, 0], [0, 0, -1.56]]}, {"site": "O3", "mean": -1.99, "tensor": [[-1.91, 0, 0.19], [0, -1.72, 0], [0.19, 0, -2.35]]}, {"site": "O4", "mean": -1.98, "tensor": [[-1.93, 0, 0.18], [0, -1.65, 0], [0.19, 0, -2.35]]}, {"site": "O5", "mean": -1.93, "tensor": [[-2.68, 0, 0], [0, -1.56, 0], [0, 0, -1.56]]}, {"site": "O6", "mean": -1.99, "tensor": [[-1.88, 0, 0.22], [0, -1.73, 0], [0.21, 0, -2.35]]}, {"site": "O7", "mean": -2.0, "tensor": [[-1.9, 0, 0.2], [0, -1.73, 0], [0.19, 0, -2.36]]}, {"site": "O8", "mean": -1.94, "tensor": [[-2.7, 0, 0], [0, -1.57, 0], [0.01, 0, -1.56]]}, {"site": "O9", "mean": -1.99, "tensor": [[-1.88, 0.19, -0.11], [0.19, -2.2, 0.26], [-0.11, 0.26, -1.89]]}, {"site": "O10", "mean": -1.99, "tensor": [[-1.91, -0.16, -0.09], [-0.16, -2.19, -0.28], [-0.09, -0.27, -1.88]]}, {"site": "O11", "mean": -1.99, "tensor": [[-1.92, 0.17, -0.1], [0.16, -2.2, 0.28], [-0.1, 0.29, -1.86]]}, {"site": "O12", "mean": -1.99, "tensor": [[-1.92, -0.16, -0.09], [-0.16, -2.18, -0.3], [-0.09, -0.28, -1.86]]}], "infrared_active_frequencies_cm-1": [-80, 59, 65, 77, 78, 79, 88, 100, 104, 116, 118, 121, 124, 129, 131, 138, 139, 145, 147, 148, 148, 152, 158, 162, 169, 183, 183, 193, 213, 217, 218, 227, 233, 240, 245, 253, 261, 277, 296, 318, 332, 333, 337, 338, 340, 369, 369, 370, 381, 388, 388, 399, 407, 487, 505, 505, 508, 511, 522, 522, 523, 535, 555, 560, 864, 868, 870, 876, 878, 883, 886, 892, 896, 897, 912, 961, 989, 1004, 1006, 1020], "permittivity_that_each_adds": null, "other_optical_frequencies_cm-1": [], "highest_polar_longitudinal_frequency_cm-1": 1081}, "structure": {"cell": {"a": 6.969, "b": 5.479, "c": 9.485, "beta": 90}, "sites": [["Ba", "1a", 0, 0, 0], ["Ba", "1b", 0.0003, 0.5, 0.5001], ["Sr", "1a", 0.3411, 0, 0.668], ["Sr", "1a", 0.6612, 0, 0.3333], ["Sr", "1b", 0.341, 0.5, 0.1655], ["Ca", "1b", 0.6681, 0.5, 0.8341], ["Mg", "1a", 0.5004, 0, 0.9987], ["Mg", "1b", 0.5005, 0.5, 0.5017], ["Si", "1a", 0.23, 0, 0.3336], ["Si", "1a", 0.7723, 0, 0.669], ["Si", "1b", 0.2262, 0.5, 0.8332], ["Si", "1b", 0.7723, 0.5, 0.1644], ["O", "1a", 0.0004, 0, 0.3333], ["O", "1a", 0.0016, 0, 0.6675], ["O", "1a", 0.3249, 0, 0.1752], ["O", "1a", 0.6782, 0, 0.8271], ["O", "1b", 0.0016, 0.5, 0.1659], ["O", "1b", 0.3205, 0.5, 0.6749], ["O", "1b", 0.6776, 0.5, 0.3234], ["O", "1b", 0.9941, 0.5, 0.8336], ["O", "2c", 0.3216, 0.2628, 0.9121], ["O", "2c", 0.3242, 0.2375, 0.413], ["O", "2c", 0.6777, 0.2395, 0.5912], ["O", "2c", 0.6781, 0.2641, 0.0836]], "relaxed_in": "r²SCAN", "starting_structure": "a calculated one from the Alexandria database"}, "ground_state": {"method": "r²SCAN", "program": "dft", "energy_above_hull_meV_per_atom": 7, "magnetic_order": "none"}, "notes_on_the_results": {"notes": ["The static permittivity is too unsure to count as a result. A vibration at Γ is imaginary, at 80i cm⁻¹, so in r²SCAN the crystal would distort, unless zero-point motion or heat holds it. The ions' response holds only at a minimum. Moving the atoms along the vibration at 80i cm⁻¹ would lower the space group to P1. From the electrons and the real vibrations alone, the static permittivity would be 25.0 along b, and from 9.91 to 20.5 in the plane of a and c, with a mean of 18.5. That leaves out a polar vibration that came out imaginary or at zero, so a real crystal's value may be far higher for a field along that vibration's dipole.", "The lowest optical vibration's kinetic energy is 94% O, and the highest one's 55% O and 45% Si.", "By site, the lowest vibration's kinetic energy is 30% O11, 28% O4 and 16% O12."]}, "run_times": {"this_property": ["r²SCAN DFPT Γ-point phonons, permittivity and Born charges with their ground state (28 atoms, 32 k-points, further k-points of its own for the field's response): 2.1 min on 16 vCPUs (Intel Xeon)."]}}